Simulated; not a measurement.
{"series": "Capture at the levels of v_Sc in bixbyite Sc₂O₃", "what_changes": "the charge", "about": "These values are gathered from the members' own records, and the series may have further members that aren't given here. A pair of members is compared in the methods that have both. The methods disagree on it if two put it in opposite orders, each by more than any stated margin, and it's otherwise too close to tell if one is within that margin. Signs are counted likewise. A percentage is null where the mean size is within the margin. Agreement between methods doesn't show that they're right.", "quantities": [{"quantity": "the level above the valence band, in eV", "methods_and_checks": ["DFT, in supercells of 120 to 224 sites, with the screened hybrid HSE06, r²SCAN with 1/ε∞ of exact exchange (DD-r²SCAN), the middle-range hybrid HISS and plain r²SCAN. Each has its own band edges and its own curves, along the line between the two charges' minima. A small v is a vacancy. HSE06's levels passed their lab check, missing 55 measured ones, mostly in Si, Ge and GaN, by 0.13 eV on average (10% of the gap), while HISS's and r²SCAN's failed it. HSE06's differences within a host missed by 0.14 eV, nearly their own mean size, its only three in oxides were about 0.4 eV too shallow, and no gate oxide or silicon nitride was checked."], "members": [{"member": "(+2/+1)", "note": "It lies on site 2 of Sc's 2 kinds (6 O at a mean 2.12 Å in the crystal). Its own record has further notes.", "HSE06": 0.69, "DD-r²SCAN": 1.28, "HISS": 1.27, "r²SCAN": 0.03}, {"member": "(+1/0)", "note": "It lies on site 2 of Sc's 2 kinds (6 O at a mean 2.12 Å in the crystal). Its own record has further notes.", "HSE06": 0.9, "DD-r²SCAN": 1.49, "HISS": 1.49, "r²SCAN": 0.25}, {"member": "(0/-1)", "note": "It lies on site 2 of Sc's 2 kinds (6 O at a mean 2.12 Å in the crystal). -1 is never the stable charge.", "HSE06": 2.01, "DD-r²SCAN": 2.5, "HISS": 2.52, "r²SCAN": 1.21}, {"member": "(-2/-3)", "note": "It lies on site 1 of Sc's 2 kinds (6 O at a mean 2.12 Å in the crystal). -2 is never the stable charge. Its own record has further notes.", "HSE06": 1.48, "DD-r²SCAN": 2.09, "HISS": 2.11, "r²SCAN": 0.77}], "agreement": {"margin": 0.03, "all methods": {"on_each_member's_sign": {"disagree": 0}, "on_each_pair's_order": {"agree": 6, "disagree": 0}}, "DD-r²SCAN against HSE06": {"on_each_member's_sign": {"agree": 4, "disagree": 0}, "on_each_pair's_order": {"agree": 6, "disagree": 0}, "mean_difference": 0.57, "mean_absolute_difference_as_percent_of_the_mean_size": 44.9, "mean_absolute_difference_in_changes_between_members_as_percent_of_their_mean_size": 7.9}, "HISS against HSE06": {"on_each_member's_sign": {"agree": 4, "disagree": 0}, "on_each_pair's_order": {"agree": 6, "disagree": 0}, "mean_difference": 0.578, "mean_absolute_difference_as_percent_of_the_mean_size": 45.5, "mean_absolute_difference_in_changes_between_members_as_percent_of_their_mean_size": 8.1}, "r²SCAN against HSE06": {"on_each_member's_sign": {"disagree": 0}, "on_each_pair's_order": {"agree": 6, "disagree": 0}, "mean_difference": -0.705, "mean_absolute_difference_as_percent_of_the_mean_size": 55.5, "mean_absolute_difference_in_changes_between_members_as_percent_of_their_mean_size": 11.0}}}, {"quantity": "the mean of the two charges' relaxation energies, in eV", "methods_and_checks": ["DFT, in supercells of 120 to 224 sites, with the screened hybrid HSE06, r²SCAN with 1/ε∞ of exact exchange (DD-r²SCAN), the middle-range hybrid HISS and plain r²SCAN. Each has its own band edges and its own curves, along the line between the two charges' minima. A small v is a vacancy. These missed their lab check: 20 in HSE06, mostly in GaN, were too large by 0.17 eV on average (53% of their mean), as an offset and not a factor, though changes within a host were good to 28%."], "members": [{"member": "(+2/+1)", "note": "It lies on site 2 of Sc's 2 kinds (6 O at a mean 2.12 Å in the crystal). Its own record has further notes. r²SCAN's rests on an extended curve. In HSE06 and r²SCAN v_Sc(+1) changes its electronic state on the way to the conduction band, probably as its remaining hole hops to the carrier's atom.", "HSE06": 1.18, "DD-r²SCAN": 1.31, "HISS": 1.42, "r²SCAN": 0.75}, {"member": "(+1/0)", "note": "It lies on site 2 of Sc's 2 kinds (6 O at a mean 2.12 Å in the crystal). Its own record has further notes. r²SCAN's rests on an extended curve. In HSE06, DD-r²SCAN, HISS and r²SCAN v_Sc(0) changes its electronic state on the way to the conduction band, probably as its remaining hole hops to the carrier's atom.", "HSE06": 1.11, "DD-r²SCAN": 1.26, "HISS": 1.4, "r²SCAN": 0.71}, {"member": "(0/-1)", "note": "It lies on site 2 of Sc's 2 kinds (6 O at a mean 2.12 Å in the crystal). -1 is never the stable charge.", "HSE06": 1.53, "DD-r²SCAN": 1.6, "HISS": 1.69, "r²SCAN": 1.22}, {"member": "(-2/-3)", "note": "It lies on site 1 of Sc's 2 kinds (6 O at a mean 2.12 Å in the crystal). -2 is never the stable charge. Its own record has further notes. r²SCAN's rests on an extended curve.", "HSE06": 1.19, "DD-r²SCAN": 1.35, "HISS": 1.46, "r²SCAN": 0.88}], "agreement": {"margin": 0.03, "all methods": {"on_each_member's_sign": {"agree": 4, "disagree": 0}, "on_each_pair's_order": {"agree": 4, "disagree": 0}}, "DD-r²SCAN against HSE06": {"on_each_member's_sign": {"agree": 4, "disagree": 0}, "on_each_pair's_order": {"agree": 5, "disagree": 0}, "mean_difference": 0.128, "mean_absolute_difference_as_percent_of_the_mean_size": 10.2, "mean_absolute_difference_in_changes_between_members_as_percent_of_their_mean_size": 22.8}, "HISS against HSE06": {"on_each_member's_sign": {"agree": 4, "disagree": 0}, "on_each_pair's_order": {"agree": 4, "disagree": 0}, "mean_difference": 0.24, "mean_absolute_difference_as_percent_of_the_mean_size": 19.2, "mean_absolute_difference_in_changes_between_members_as_percent_of_their_mean_size": 33.1}, "r²SCAN against HSE06": {"on_each_member's_sign": {"agree": 4, "disagree": 0}, "on_each_pair's_order": {"agree": 5, "disagree": 0}, "mean_difference": -0.363, "mean_absolute_difference_as_percent_of_the_mean_size": 28.9, "mean_absolute_difference_in_changes_between_members_as_percent_of_their_mean_size": 35.4}}}, {"quantity": "the classical barrier to capturing an electron, in eV, where the level is in the gap and the curves give one under 2.5", "methods_and_checks": ["DFT, in supercells of 120 to 224 sites, with the screened hybrid HSE06, r²SCAN with 1/ε∞ of exact exchange (DD-r²SCAN), the middle-range hybrid HISS and plain r²SCAN. Each has its own band edges and its own curves, along the line between the two charges' minima. A small v is a vacancy. These missed their lab check: half of 16 in HSE06 were 0.12 to 2.3 eV where the measured activation energy is under 0.09, so a high one doesn't show that the real capture is slow."], "members": [{"member": "(+2/+1)", "note": "It lies on site 2 of Sc's 2 kinds (6 O at a mean 2.12 Å in the crystal). Its own record has further notes. HSE06's is over 2.5. In HSE06 v_Sc(+1) changes its electronic state on the way to the conduction band, probably as its remaining hole hops to the carrier's atom."}, {"member": "(+1/0)", "note": "It lies on site 2 of Sc's 2 kinds (6 O at a mean 2.12 Å in the crystal). Its own record has further notes. HSE06's is over 2.5. In HSE06 v_Sc(0) changes its electronic state on the way to the conduction band, probably as its remaining hole hops to the carrier's atom."}, {"member": "(0/-1)", "note": "It lies on site 2 of Sc's 2 kinds (6 O at a mean 2.12 Å in the crystal). -1 is never the stable charge."}, {"member": "(-2/-3)", "note": "It lies on site 1 of Sc's 2 kinds (6 O at a mean 2.12 Å in the crystal). -2 is never the stable charge. Its own record has further notes."}]}, {"quantity": "the classical barrier to capturing a hole, in eV, where the level is in the gap and the curves give one under 2.5", "methods_and_checks": ["DFT, in supercells of 120 to 224 sites, with the screened hybrid HSE06, r²SCAN with 1/ε∞ of exact exchange (DD-r²SCAN), the middle-range hybrid HISS and plain r²SCAN. Each has its own band edges and its own curves, along the line between the two charges' minima. A small v is a vacancy. These missed their lab check: half of 16 in HSE06 were 0.12 to 2.3 eV where the measured activation energy is under 0.09, so a high one doesn't show that the real capture is slow."], "members": [{"member": "(+2/+1)", "note": "It lies on site 2 of Sc's 2 kinds (6 O at a mean 2.12 Å in the crystal). Its own record has further notes. r²SCAN's rests on an extended curve.", "HSE06": 0.05, "DD-r²SCAN": 0.0, "HISS": 0.0}, {"member": "(+1/0)", "note": "It lies on site 2 of Sc's 2 kinds (6 O at a mean 2.12 Å in the crystal). Its own record has further notes. DD-r²SCAN's, HISS's and r²SCAN's rest on an extended curve.", "HSE06": 0.0, "DD-r²SCAN": 0.02, "HISS": 0.0, "r²SCAN": 0.05}, {"member": "(0/-1)", "note": "It lies on site 2 of Sc's 2 kinds (6 O at a mean 2.12 Å in the crystal). -1 is never the stable charge. HSE06's, DD-r²SCAN's, HISS's and r²SCAN's rest on an extended curve.", "HSE06": 0.07, "r²SCAN": 0.01}, {"member": "(-2/-3)", "note": "It lies on site 1 of Sc's 2 kinds (6 O at a mean 2.12 Å in the crystal). -2 is never the stable charge. Its own record has further notes. HSE06's, HISS's and r²SCAN's rest on an extended curve.", "HSE06": 0.03, "r²SCAN": 0.0}]}]}